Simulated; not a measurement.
{"formula": "Bi3O4Br", "space_group": "Pnna", "property": "spin–orbit splittings at the band edges", "method": {"name": "r²SCAN with spin–orbit coupling", "program": "dft", "known_error": "In our tests on 11 semiconductors with no atom heavier than tellurium, r²SCAN's split-off energies were typically 5% under the measured ones (in Carrier and Wei, arXiv:cond-mat/0403409), while its gaps are usually too narrow, and its spin splittings have had only one test against measurement (Sakano et al., arXiv:1205.3005)."}, "notes": ["The bands, and so the gap, were made self-consistent with spin–orbit coupling, with no atom moved.", "The crystal has an inversion, which with time reversal keeps every level twofold, so no band's spins are split.", "Coordinates of k are in the reciprocal axes of the conventional cell.", "The remaining notes are on the crystal's structure and ground state.", "With spin–orbit coupling a gap in r²SCAN is usually too narrow, so it needn't be nearer the real one than the gap without."], "caution": "The crystal's structure or ground state is in some doubt; see the notes after the results.", "structure": {"cell": {"a": 5.755, "b": 19.218, "c": 5.743}, "sites": [["Bi", "4c", 0.25, 0, 0.2012], ["Bi", "8e", 0.1979, 0.1412, 0.7039], ["O", "8e", 0.0222, 0.59, 0.961], ["O", "8e", 0.0769, 0.0629, 0.9306], ["Br", "4d", 0.2203, 0.25, 0.25]], "relaxed_in": "r²SCAN", "starting_structure": "a measured one from the Crystallography Open Database"}, "values": {"r²SCAN_gap_without_the_coupling_eV": 2.99, "r²SCAN_gap_with_the_coupling_eV": 2.73, "valence_top_at": "zone-boundary point k = (0, 0.5, 0.5)", "conduction_bottom_at": "Γ", "valence_spin_splitting_meV": 0, "valence_spin_splitting_coefficient_α_eV_Å": 0, "conduction_spin_splitting_meV": 0, "conduction_spin_splitting_coefficient_α_eV_Å": 0}, "ground_state": {"method": "r²SCAN", "program": "dft", "energy_above_hull_meV_per_atom": 4, "magnetic_order": "none"}, "notes_on_the_results": {"notes": ["Without the coupling, neither edge is a threefold level that lies clear of the other bands, so no split-off energy is given.", "The remaining notes are on the crystal's structure and ground state.", "The ground state's band edges weren't searched for again with spin–orbit coupling, so its gap with that may be too wide.", "Without spin–orbit coupling, a wide gap in r²SCAN of an oxide of Bi is typically within about 10% of the measured edge of absorption."]}, "run_times": {"this_property": ["r²SCAN+SOC single point with band energies (32 atoms, 16 k-points, with a search for the band edges over many further k-points): 30 s on 16 vCPUs (AMD EPYC)."]}}